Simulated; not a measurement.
{"formula": "Sc3MnGa3Ge2", "space_group": "P-62m", "property": "Bader charges", "method": {"name": "r²SCAN, with Bader's analysis of the density", "program": "our DFT code", "known_error": "In our tests on over 100 crystals, our DFT code's and VASP's mean charges of an element differed by 0.01 e in the median, and by about 0.3 e at most, in perchlorates, where our DFT code's match a calculation with all the electrons."}, "notes": ["A Bader charge is not an oxidation state: in a salt it's usually smaller, and in an alloy it also counts how the atoms share the space.", "Our own script averages the atoms' charges, and gives any maximum of the density on a bond between two like atoms of a non-metal or metalloid to those atoms.", "Electrons between the atoms, as in an electride, count as an atom's unless the density has a maximum there.", "The remaining notes are on the crystal's structure and ground state.", "r²SCAN can give a metal moments that are too large, or that the real one lacks, and can choose the wrong order."], "structure": {"cell": {"a": 6.739, "c": 3.965}, "sites": [["Sc", "3f", 0.4153, 0, 0], ["Mn", "1a", 0, 0, 0], ["Ga", "3g", 0.7585, 0, 0.5], ["Ge", "2d", "1/3", "2/3", 0.5]], "relaxed_in": "r²SCAN", "starting_structure": "a calculated one from the Alexandria database"}, "values": {"mean_charges_e": {"Sc": 1.49, "Mn": -0.3, "Ga": -0.39, "Ge": -1.5}, "mean_basin_volumes_Å3": {"Sc": 11.7, "Mn": 16.1, "Ga": 18.5, "Ge": 24.6}}, "ground_state": {"method": "r²SCAN", "program": "our DFT code", "energy_above_hull_meV_per_atom": 25, "magnetic_order": "antiferromagnetic"}, "run_times": {"this_property": ["Our DFT code, r²SCAN single point with Bader charges (18 atoms, 448 k-points, spin-polarised): 72 s on 16 vCPUs (AMD EPYC)."]}}